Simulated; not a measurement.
{"formula": "Cs2IrAgH6", "space_group": "P-3m1", "property": "electric field gradients and quadrupole couplings", "method": {"name": "r²SCAN", "program": "dft", "known_error": "These runs use's own PAW data, which differ from the ground state's."}, "notes": ["The gradients are for atoms at rest. Vzz is the tensor's principal value of largest size. A coupling is the size of eQVzz/h, for the isotope's tabulated quadrupole moment Q (Stone, IAEA, INDC(NDS)-0833, 2021).", "Spin–orbit coupling is left out, which can move the gradients at and beside Ir. In our tests it moved some heavy elements' by next to nothing, and Bi's in Bi₂Se₃ by over half.", "Our tests had no ²H.", "The remaining notes are on the crystal's structure and ground state.", "The gap in r²SCAN is typically 20 to 30% too narrow, by our tests.", "With spin–orbit coupling a gap in r²SCAN is usually too narrow, so it needn't be nearer the real one than the gap without."], "values": {"sites": {"Cs": {"Vzz_1e21_V_per_m2": 8.34, "asymmetry": 0.0, "isotope": "133Cs", "quadrupole_coupling_size_MHz": 0.692, "highest_NQR_line_MHz": 0.148}, "Ir": {"Vzz_1e21_V_per_m2": 8.79, "asymmetry": 0.0, "Vzz_axis": "along c", "isotope": "191Ir", "quadrupole_coupling_size_MHz": 173, "highest_NQR_line_MHz": 86.7}, "Ag": {"Vzz_1e21_V_per_m2": -21.9, "asymmetry": 0.0}, "H": {"Vzz_1e21_V_per_m2": 1.16, "asymmetry": 0.04, "isotope": "2H", "quadrupole_coupling_size_MHz": 0.08, "highest_NQR_line_MHz": 0.061}}}, "structure": {"cell": {"a": 6.249, "c": 5.359}, "sites": [["Cs", "2d", "1/3", "2/3", 0.259], ["Ir", "1a", 0, 0, 0], ["Ag", "1b", 0, 0, 0.5], ["H", "6i", 0.1301, 0.8699, 0.8289]], "relaxed_in": "r²SCAN", "starting_structure": "a calculated one from the Alexandria database"}, "ground_state": {"method": "r²SCAN", "program": "dft", "energy_above_hull_meV_per_atom": 7, "magnetic_order": "none"}, "notes_on_the_results": {"notes": ["By Löwdin's projections in the DFT code, Ir's d orbitals hold 8.03 electrons, and dxy + dx²−y² − (dxz + dyz)/2 − dz² is +0.03, with z along the axis of Vzz. These counts move charge from anions to cations, so they compare only between sites with like neighbours, and to about 0.03 electron. A positive imbalance makes Vzz more positive, but uneven p orbitals, which aren't counted, often outweigh it.", "The gradient at Ir is less sure than the known error says."]}, "run_times": {"this_property": ["r²SCAN single point with electric field gradients (10 atoms, 243 k-points): 10 s on 4 vCPUs (Intel Xeon).", "r²SCAN single point (10 atoms, 243 k-points): 9 s on 4 vCPUs (Intel Xeon).", "Together these used 76 vCPU-seconds."]}}